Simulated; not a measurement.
{"formula": "Sc4Ni2Pd", "space_group": "R-3m", "property": "magnetic moments under pressure", "method": {"name": "r²SCAN, from cells of slightly less and more volume with the shape and atoms relaxed, at 0 K", "program": "dft", "known_error": "In our tests of r²SCAN on three strongly magnetic metals, the net moment's fall with pressure was within 12% of the measured one in two of them, but three times too small in YFe₂, and in 29 crystals whose d ln m/d ln V was 1 or more, another meta-GGA found no magnetic order in half, and typically differed by a factor of two in the rest."}, "caution": "Some of these results are doubtful; see the notes after them.", "structure": {"cell": {"a": 4.498, "c": 21.64}, "sites": [["Sc", "6c", 0, 0, 0.1293], ["Sc", "6c", 0, 0, 0.3808], ["Ni", "6c", 0, 0, 0.2538], ["Pd", "3a", 0, 0, 0]], "relaxed_in": "r²SCAN", "starting_structure": "a calculated one from the Alexandria database"}, "values": {"log_moment_slope_with_log_volume": null, "hydrostatic_bulk_modulus_GPa": 93.2}, "ground_state": {"method": "r²SCAN", "program": "dft", "energy_above_hull_meV_per_atom": 68, "magnetic_order": "ferromagnetic", "kind_of_order_is_decided_in_this_method": false}, "notes_on_the_results": {"notes": ["With 2% less and more volume (steps of 0.02 in ln V), and the shape and atoms relaxed, in the same magnetic order, the pressure changes by +1.94 and −1.79 GPa, which is a bulk modulus of 93.2 GPa. Each 1% of volume changes a by 0.31% and c by 0.38%.", "The integral of the spin density's size, which is 0.07 μB per atom, changes by −11.19% when squeezed and by +5.36% when stretched. Those make no single slope, as where the spin state changes. The squeezed side alone gives a d ln m/d ln V of 5.59 and the stretched side 2.68, and neither counts as a result.", "The remaining notes are on the crystal's structure and ground state.", "The magnetic order is undecided, since the lowest states are too close to rank with confidence. DFT often gives a metal weak moments that the real one lacks, so this one's may not be real."]}, "run_times": {"this_property": ["r²SCAN relaxation in a fixed cell, 5 runs (7 atoms, 864 k-points, spin-polarised): from 11 s (1 step) to 45 s (3 steps) on 16 vCPUs, summing to 2.1 min."]}}